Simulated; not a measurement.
{"formula": "BiBr11", "space_group": "P-1", "property": "one free layer's structure and bands, and the energy to peel it off the crystal", "method": {"name": "r²SCAN+rVV10, with HSE06 for the gap that is marked so", "program": "dft", "known_error": "In our tests its exfoliation energies lay within the wide scatter of measurements for three crystals and 35% under the one measurement for a fourth, the gaps of 11 monolayers were on average a fifth narrower than tunnelling spectra give on a substrate (which itself narrows them), and the ionisation energies of three dichalcogenides were within 0.15 eV of the usual values on a substrate, so that with the narrow gaps their affinities came out 0.4 to 0.6 eV too large, while wide-gap BN's ionisation energy was 1.5 eV too small. Those tests were all without HSE06."}, "notes": ["Energies are for each Å² that the layer has in the crystal.", "Here k is in the reciprocal vectors of the layer's cell.", "The layer's other figures leave out spin–orbit coupling.", "The shortest contact between the crystal's layers is Br–Br.", "The layer was relaxed with about 14 Å of vacuum between its images, keeping its symmetry, and wasn't tested for distortions or unstable vibrations.", "The space group and the ground state are the bulk crystal's, as are the sizes of the errors in the later notes, though their warnings about the method hold for the layer too.", "The remaining notes are on the crystal's structure and ground state.", "The gap of a halide in r²SCAN+rVV10 is typically 25 to 35% too narrow, by our tests.", "With spin–orbit coupling a gap in r²SCAN+rVV10 is usually too narrow, so it needn't be nearer the real one than the gap without."], "caution": "Some of these results are doubtful; see the notes after them.", "values": {"exfoliation_energy_meV_per_Å2": null, "exfoliation_energy_without_relaxing_the_layer_meV_per_Å2": 9.9, "layer_band_gap_eV": null, "layer_spacing_in_the_crystal_Å": 3.98, "shortest_contact_between_layers_Å": 3.55}, "structure": {"free_layer": {"layer_group_in_its_standard_setting": "p-1", "cell": {"a": 7.066, "b": 13.455, "gamma": 92.2}, "columns": ["element", "x", "y", "height_Å"], "atoms": [["Bi", 0.0, 0.0, 0.0], ["Br", 0.995, 0.1477, -2.09], ["Br", 0.051, 0.8508, -1.928], ["Br", 0.2952, 0.2366, -1.129], ["Br", 0.382, 0.95, -0.687], ["Br", 0.593, 0.3198, -0.206], ["Br", 0.5, 0.5, 0.0], ["Br", 0.407, 0.6802, 0.206], ["Br", 0.618, 0.05, 0.687], ["Br", 0.7048, 0.7634, 1.129], ["Br", 0.949, 0.1492, 1.928], ["Br", 0.005, 0.8523, 2.09]], "relaxed_in": "r²SCAN+rVV10"}, "bulk_crystal": {"cell": {"a": 7.37, "b": 8.379, "c": 7.978, "alpha": 61.83, "beta": 86.26, "gamma": 82.16}, "sites": [["Bi", "1a", 0, 0, 0], ["Br", "1f", 0.5, 0, 0.5], ["Br", "2i", 0.0278, 0.2578, 0.1243], ["Br", "2i", 0.0608, 0.7329, 0.3902], ["Br", "2i", 0.3124, 0.5294, 0.321], ["Br", "2i", 0.3633, 0.0911, 0.0269], ["Br", "2i", 0.4328, 0.6762, 0.7364]], "relaxed_in": "r²SCAN+rVV10", "starting_structure": "a calculated one from the Alexandria database"}}, "ground_state": {"method": "r²SCAN+rVV10", "program": "dft", "energy_above_hull_meV_per_atom": 97, "magnetic_order": "none"}, "notes_on_the_results": {"notes": ["The state of the free layer is in doubt, since its cell was still changing at our limit on its steps. So the relaxed layer's figures are unreliable, and none is given as a value. Its structure is given as its runs left it.", "The layer changes its shape when it's freed, with atoms moving by up to 0.9 Å.", "The layer's gap comes out indirect, with its valence top at k = (0, 0.5) and its conduction bottom at Γ, but by under 0.1 eV, too little for the method to settle.", "In HSE06, by the DFT code, at the same positions and without spin–orbit coupling, the layer's gap is 2.53 eV, direct or nearly so. The crystal's gap in HSE06 is 2.06 eV.", "In the DFT code's r²SCAN+rVV10, the layer's gap is 1.76 eV with spin–orbit coupling and 1.81 eV without.", "The remaining notes are on the crystal's structure and ground state.", "The crystal's relaxation moved far from the starting structure."]}, "run_times": {"this_property": ["r²SCAN+rVV10 single point, 3 runs (12 atoms, 42 k-points): 8 to 9 s each on 16 vCPUs (Intel Xeon), summing to 25 s.", "r²SCAN+rVV10 single point, 3 runs (12 atoms, cell with vacuum): from 17 s (8 k-points) to 37 s (6 k-points) on 4 vCPUs (Intel Xeon), summing to 82 s.", "r²SCAN+rVV10 relaxation in a fixed cell, 12 runs (12 atoms, 6 k-points, cell with vacuum): from 13 s (6 steps) to 40 s (9 steps) on 16 vCPUs (Intel Xeon), summing to 4.0 min.", "r²SCAN+rVV10 single point with band energies, 6 runs (12 atoms, cell with vacuum): from 28 s (8 k-points, bands at 43 k-points) to 76 s (8 k-points, bands at 68 k-points) on 16 vCPUs (Intel Xeon), summing to 4.3 min.", "HSE06 single point with band energies, 2 runs (12 atoms): 17 s (3×3×3 k-mesh, bands at 4 k-points) and 20 s (4 k-points, bands at 2 k-points, cell with vacuum) on 32 vCPUs (Intel Xeon).", "r²SCAN+rVV10+SOC single point with band energies (12 atoms, 4 k-points, bands at 12 k-points, cell with vacuum): 45 s on 16 vCPUs (Intel Xeon).", "Together these used 2.9 vCPU-hours."]}}